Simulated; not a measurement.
{"formula": "SrSc2F8", "space_group": "C2/m", "property": "point defect", "of": {"defect": "Mg on Sc's site"}, "method": {"name": "HSE06 supercell at one k-point, with the atoms held where r²SCAN left them after a search in PBEsol, and corrected for its size", "program": "VASP 6.6.1, with our DFT code for the band gap and the permittivities, and pydefect 0.10.1 for the correction"}, "notes": ["Charges from +1 to −1 were calculated, in a supercell of 66 atoms whose images lie 9.5 Å apart. There, at one mean-value k-point, away from Γ, VASP relaxed ten defect structures with PBEsol, and then, with r²SCAN, the best at each charge that the defect held. A relaxation stops, often at its first step in the second functional, once it is predicted to gain under 4 meV more in the first or 8 meV in the second, and that gain is counted. One that runs out of steps may have up to 50 meV left. The size correction (after Kumagai and Oba) uses a static permittivity of 10.9 to 13.7 by axis.", "Only the nearest neighbours are listed, so longer bonds may be left out.", "The remaining notes are on the crystal's structure and ground state.", "The gap of a halide in r²SCAN is typically 25 to 35% too narrow, by our tests."], "caution": "Some of these results are doubtful; see the notes after them.", "structure": {"cell": {"a": 6.547, "b": 9.784, "c": 4.026, "beta": 100.07}, "sites": [["Sr", "2a", 0, 0, 0], ["Sc", "4h", 0, 0.3237, 0.5], ["F", "4g", 0, 0.2593, 0], ["F", "4i", 0.3928, 0, 0.2216], ["F", "8j", 0.1894, 0.1388, 0.5674]], "relaxed_in": "r²SCAN", "starting_structure": "a calculated one from the Alexandria database"}, "values": {"host_band_gap_eV": 8.1, "stable_charges": [0, -1], "transition_levels": [{"charges": "0/-1", "above_valence_band_eV": 1.33, "below_conduction_band_eV": 6.77}]}, "ground_state": {"method": "r²SCAN", "program": "our DFT code", "energy_above_hull_meV_per_atom": 13, "magnetic_order": "none"}, "notes_on_the_results": {"notes": ["VASP then ran HSE06 on three of the defect's structures and on the perfect cell, with the atoms held. Those are the states that were stable in r²SCAN or might become so, and the hybrid hasn't tested any other charge. The valence-band top is the perfect cell's highest level, moved by r²SCAN's step from its k-point to the true top, and the gap of 8.1 eV is HSE06's by our DFT code.", "As the Fermi level rises through the gap, the defect's charge goes from 0 to −1. (0/−1) lies 1.33 eV above the valence-band top and 6.77 eV below the conduction-band bottom. No positive state was found to be stable in the gap (though the crossing (+1/0) lies only 0.12 eV inside the valence band).", "Counting from the valence-band top, the study from r²SCAN's energies, in the same gap, has (0/−1) at 1.47 eV.", "At a charge of −1, it has 8 F at 2.12 to 2.25 Å, where Sc had 8 F at 2.11 to 2.18 Å. At a charge of 0, with one unpaired electron and 92% of the atoms' spin on two F, it has 8 F at 2.07 to 2.30 Å, where Sc had 8 F at 2.11 to 2.18 Å.", "At a charge of +1, HSE06 leaves a force of 0.9 eV/Å, net of any in the perfect cell, on an atom of a localised state that misses being stable by 0.12 eV, so that state might gain up to some tenths of an eV by relaxing.", "HSE06 often makes so wide a gap too narrow, by a few tenths of an eV or, in the widest, by over 2 eV, so levels may lie further from one edge or both than is given, and one just inside the true gap may be missed."], "on_the_method": {"known_error": "Only two deep acceptors' levels were checked, which were 0.06 and 0.13 eV deeper than measured."}}, "run_times": {"this_property": ["Our DFT code, r²SCAN single point (11 atoms, 80 k-points): 13 s on 4 vCPUs (Intel Xeon).", "Our DFT code, HSE06 single point with band energies (11 atoms, 45 k-points, bands at 3 k-points): 24 s on 16 vCPUs (AMD EPYC).", "Our DFT code, r²SCAN single point with band energies (11 atoms, 175 k-points, bands at 4 k-points): 20 s on 4 vCPUs (Intel Xeon).", "Our DFT code, r²SCAN DFPT Γ-point phonons, permittivity and Born charges with their ground state (11 atoms, 80 k-points, further k-points of its own for the field's response): 18 s on 16 vCPUs (AMD EPYC).", "pydefect, finite-size charge corrections, 11 runs: 2 to 3 s each on 4 vCPUs (AMD EPYC), summing to 25 s.", "Its runs, timed or not, include those on the perfect crystal, and the semilocal search for the defect's structures."]}}